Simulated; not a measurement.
{"formula": "MnTi3Sb2(PO4)6", "space_group": "P1", "property": "electric field gradients and quadrupole couplings", "method": {"name": "r²SCAN+U (U = 1.7 eV on Mn and 1.4 eV on Ti)", "program": "dft", "known_error": "In our tests on 74 crystals, none a known magnet or with a U, 83 quadrupole couplings lay typically 10% from the measured ones, but small ones can be far off, and in four salts with nearly degenerate d orbitals Fe's Mössbauer splittings were mostly 1.6 to 3 times too large."}, "notes": ["The gradients are for atoms at rest. Vzz is the tensor's principal value of largest size. A coupling is the size of eQVzz/h, for the isotope's tabulated quadrupole moment Q (Stone, IAEA, INDC(NDS)-0833, 2021). A site's number counts its element's sites in the structure's order.", "Spin–orbit coupling is left out, which can move the gradients at and beside Sb. In our tests it moved some heavy elements' by next to nothing, and Bi's in Bi₂Se₃ by over half.", "The gradients are those of the magnetic state, whose order, uneven filling of the orbitals or slight distortion can give a site a gradient or an asymmetry that the structure's symmetry forbids. Where it makes a site's atoms differ, the largest is given. An NQR line leaves out the hyperfine field of that order, which would split it.", "The remaining notes are on the crystal's structure and ground state.", "In our tests on oxides, the gap in r²SCAN with a U missed measured ones by 0.5 eV on average, and was about as often too wide as too narrow.", "r²SCAN+U can choose the wrong magnetic order, or give one to a crystal that really has none.", "With a U, an order of the d orbitals can distort a crystal far more than it really does."], "caution": "Some of these results are doubtful; see the notes after them.", "structure": {"cell": {"a": 8.589, "b": 8.597, "c": 9.058, "alpha": 117.89, "beta": 90.13, "gamma": 119.95}, "sites": [["Mn", "1a", 0, 0, 0], ["Ti", "1a", 0.196, 0.3819, 0.5682], ["Ti", "1a", 0.5019, 0.9908, 0.4859], ["Ti", "1a", 0.6966, 0.386, 0.0773], ["Sb", "1a", 0.372, 0.7246, 0.0867], ["Sb", "1a", 0.8635, 0.7219, 0.5844], ["P", "1a", 0.099, 0.4744, 0.2622], ["P", "1a", 0.2964, 0.1722, 0.7591], ["P", "1a", 0.3807, 0.1632, 0.257], ["P", "1a", 0.5942, 0.8847, 0.7667], ["P", "1a", 0.7933, 0.88, 0.2569], ["P", "1a", 0.8853, 0.4686, 0.7639], ["O", "1a", 0.0719, 0.5045, 0.7446], ["O", "1a", 0.1041, 0.3116, 0.0983], ["O", "1a", 0.1206, 0.9807, 0.7593], ["O", "1a", 0.1629, 0.4937, 0.4301], ["O", "1a", 0.2061, 0.9912, 0.0989], ["O", "1a", 0.2344, 0.2936, 0.7288], ["O", "1a", 0.2566, 0.6975, 0.281], ["O", "1a", 0.3466, 0.0553, 0.5962], ["O", "1a", 0.3531, 0.2816, 0.4288], ["O", "1a", 0.4431, 0.6783, 0.7457], ["O", "1a", 0.4526, 0.0288, 0.2772], ["O", "1a", 0.4546, 0.3089, 0.926], ["O", "1a", 0.5444, 0.3214, 0.2286], ["O", "1a", 0.5465, 0.8835, 0.5996], ["O", "1a", 0.5897, 0.8335, 0.2833], ["O", "1a", 0.6311, 0.0791, 0.9305], ["O", "1a", 0.7214, 0.2565, 0.5979], ["O", "1a", 0.7781, 0.874, 0.0873], ["O", "1a", 0.7853, 0.8986, 0.7643], ["O", "1a", 0.7964, 0.7003, 0.2463], ["O", "1a", 0.8528, 0.4727, 0.9287], ["O", "1a", 0.8697, 0.6435, 0.7623], ["O", "1a", 0.9175, 0.463, 0.2506], ["O", "1a", 0.9435, 0.0918, 0.4175]], "relaxed_in": "r²SCAN+U (U = 1.7 eV on Mn and 1.4 eV on Ti)", "starting_structure": "a calculated one from the Alexandria database"}, "values": {"sites": {"Mn": {"Vzz_1e21_V_per_m2": 5.27, "asymmetry": 0.03, "isotope": "55Mn", "quadrupole_coupling_size_MHz": 42.0, "highest_NQR_line_MHz": 12.6}, "Ti1": {"Vzz_1e21_V_per_m2": 7.79, "asymmetry": 0.38, "isotope": "49Ti", "quadrupole_coupling_size_MHz": 46.5, "highest_NQR_line_MHz": 9.82}, "Ti2": {"Vzz_1e21_V_per_m2": 0.92, "asymmetry": 0.7, "isotope": "49Ti", "quadrupole_coupling_size_MHz": 5.51, "highest_NQR_line_MHz": 1.12}, "Ti3": {"Vzz_1e21_V_per_m2": 7.27, "asymmetry": 0.58, "isotope": "49Ti", "quadrupole_coupling_size_MHz": 43.4, "highest_NQR_line_MHz": 8.97}, "Sb1": {"Vzz_1e21_V_per_m2": -35.7, "asymmetry": 0.04, "Vzz_axis": "at 43° to its shortest bond (to O)", "isotope": "121Sb", "quadrupole_coupling_size_MHz": 469, "highest_NQR_line_MHz": 141}, "Sb2": {"Vzz_1e21_V_per_m2": -30.4, "asymmetry": 0.02, "Vzz_axis": "at 47° to its shortest bond (to O)", "isotope": "121Sb", "quadrupole_coupling_size_MHz": 399, "highest_NQR_line_MHz": 120}, "P1": {"Vzz_1e21_V_per_m2": 5.43, "asymmetry": 0.3}, "P2": {"Vzz_1e21_V_per_m2": -4.3, "asymmetry": 0.72}, "P3": {"Vzz_1e21_V_per_m2": 5.77, "asymmetry": 0.19}, "P4": {"Vzz_1e21_V_per_m2": -4.58, "asymmetry": 0.69}, "P5": {"Vzz_1e21_V_per_m2": 6.0, "asymmetry": 0.05}, "P6": {"Vzz_1e21_V_per_m2": -4.25, "asymmetry": 0.7}, "O1": {"Vzz_1e21_V_per_m2": 8.75, "asymmetry": 0.23, "isotope": "17O", "quadrupole_coupling_size_MHz": 5.42, "highest_NQR_line_MHz": 1.61}, "O2": {"Vzz_1e21_V_per_m2": 8.3, "asymmetry": 0.47, "isotope": "17O", "quadrupole_coupling_size_MHz": 5.13, "highest_NQR_line_MHz": 1.48}, "O3": {"Vzz_1e21_V_per_m2": 11.0, "asymmetry": 0.65, "isotope": "17O", "quadrupole_coupling_size_MHz": 6.81, "highest_NQR_line_MHz": 1.91}, "O4": {"Vzz_1e21_V_per_m2": 9.52, "asymmetry": 0.16, "isotope": "17O", "quadrupole_coupling_size_MHz": 5.89, "highest_NQR_line_MHz": 1.76}, "O5": {"Vzz_1e21_V_per_m2": 8.26, "asymmetry": 0.46, "isotope": "17O", "quadrupole_coupling_size_MHz": 5.11, "highest_NQR_line_MHz": 1.48}, "O6": {"Vzz_1e21_V_per_m2": 9.03, "asymmetry": 0.19, "isotope": "17O", "quadrupole_coupling_size_MHz": 5.59, "highest_NQR_line_MHz": 1.66}, "O7": {"Vzz_1e21_V_per_m2": -9.81, "asymmetry": 0.94, "isotope": "17O", "quadrupole_coupling_size_MHz": 6.08, "highest_NQR_line_MHz": 1.62}, "O8": {"Vzz_1e21_V_per_m2": 9.19, "asymmetry": 0.06, "isotope": "17O", "quadrupole_coupling_size_MHz": 5.69, "highest_NQR_line_MHz": 1.71}, "O9": {"Vzz_1e21_V_per_m2": 9.37, "asymmetry": 0.23, "isotope": "17O", "quadrupole_coupling_size_MHz": 5.8, "highest_NQR_line_MHz": 1.72}, "O10": {"Vzz_1e21_V_per_m2": 8.84, "asymmetry": 0.32, "isotope": "17O", "quadrupole_coupling_size_MHz": 5.47, "highest_NQR_line_MHz": 1.61}, "O11": {"Vzz_1e21_V_per_m2": -9.87, "asymmetry": 0.95, "isotope": "17O", "quadrupole_coupling_size_MHz": 6.11, "highest_NQR_line_MHz": 1.63}, "O12": {"Vzz_1e21_V_per_m2": 9.37, "asymmetry": 0.07, "isotope": "17O", "quadrupole_coupling_size_MHz": 5.8, "highest_NQR_line_MHz": 1.74}, "O13": {"Vzz_1e21_V_per_m2": 9.2, "asymmetry": 0.1, "isotope": "17O", "quadrupole_coupling_size_MHz": 5.69, "highest_NQR_line_MHz": 1.7}, "O14": {"Vzz_1e21_V_per_m2": 9.14, "asymmetry": 0.06, "isotope": "17O", "quadrupole_coupling_size_MHz": 5.66, "highest_NQR_line_MHz": 1.7}, "O15": {"Vzz_1e21_V_per_m2": -9.6, "asymmetry": 0.92, "isotope": "17O", "quadrupole_coupling_size_MHz": 5.94, "highest_NQR_line_MHz": 1.59}, "O16": {"Vzz_1e21_V_per_m2": 9.36, "asymmetry": 0.08, "isotope": "17O", "quadrupole_coupling_size_MHz": 5.8, "highest_NQR_line_MHz": 1.74}, "O17": {"Vzz_1e21_V_per_m2": 9.22, "asymmetry": 0.05, "isotope": "17O", "quadrupole_coupling_size_MHz": 5.71, "highest_NQR_line_MHz": 1.71}, "O18": {"Vzz_1e21_V_per_m2": 7.94, "asymmetry": 0.58, "isotope": "17O", "quadrupole_coupling_size_MHz": 4.92, "highest_NQR_line_MHz": 1.39}, "O19": {"Vzz_1e21_V_per_m2": 10.7, "asymmetry": 0.68, "isotope": "17O", "quadrupole_coupling_size_MHz": 6.61, "highest_NQR_line_MHz": 1.84}, "O20": {"Vzz_1e21_V_per_m2": 8.74, "asymmetry": 0.21, "isotope": "17O", "quadrupole_coupling_size_MHz": 5.41, "highest_NQR_line_MHz": 1.61}, "O21": {"Vzz_1e21_V_per_m2": 9.53, "asymmetry": 0.05, "isotope": "17O", "quadrupole_coupling_size_MHz": 5.9, "highest_NQR_line_MHz": 1.77}, "O22": {"Vzz_1e21_V_per_m2": 10.9, "asymmetry": 0.64, "isotope": "17O", "quadrupole_coupling_size_MHz": 6.73, "highest_NQR_line_MHz": 1.89}, "O23": {"Vzz_1e21_V_per_m2": 8.84, "asymmetry": 0.24, "isotope": "17O", "quadrupole_coupling_size_MHz": 5.47, "highest_NQR_line_MHz": 1.62}, "O24": {"Vzz_1e21_V_per_m2": 9.5, "asymmetry": 0.15, "isotope": "17O", "quadrupole_coupling_size_MHz": 5.88, "highest_NQR_line_MHz": 1.76}}}, "ground_state": {"method": "r²SCAN+U", "program": "dft", "energy_above_hull_meV_per_atom": 75, "magnetic_order": "ferrimagnetic", "kind_of_order_is_decided_in_this_method": false}, "notes_on_the_results": {"notes": ["By Löwdin's projections, Sb1's p orbital along the axis of Vzz holds 0.69 electrons, and the two across it 0.42 each on average; Sb2's p orbital along the axis of Vzz holds 0.70 electrons, and the two across it 0.45 each on average. These counts move charge from anions to cations, so they compare only between sites with like neighbours, and to about 0.03 electron. In our tests such counts followed large changes of a gradient, but not always those of about 10%.", "Where the asymmetry is near 1, Vzz's sign and axis say little.", "The remaining notes are on the crystal's structure and ground state.", "The crystal's relaxation began in space group R3 with 36 atoms in the primitive cell, and didn't keep that symmetry.", "Started from a learned potential's guess instead, DFT relaxes the crystal into another form, with space group P1 and 13.40 Å³ per atom, which is 7 meV per atom lower, and which the energy above the hull doesn't count.", "The magnetic order is undecided, since the lowest states are too close to rank with confidence.", "The electrons with a U may settle in several states, and this is the lowest that a search found in this cell."]}, "run_times": {"this_property": ["r²SCAN+U single point with electric field gradients (36 atoms, 80 k-points, spin-polarised): 2.6 min on 16 vCPUs (AMD EPYC).", "r²SCAN+U single point (36 atoms, 80 k-points, spin-polarised): 2.9 min on 16 vCPUs (AMD EPYC).", "Together these used 89 vCPU-minutes."]}}